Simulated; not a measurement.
{"formula": "Sc2Rh4InGa", "space_group": "P4/mmm", "property": "electric field gradients and quadrupole couplings", "method": {"name": "r²SCAN", "program": "dft", "known_error": "In our tests on 74 crystals, 83 quadrupole couplings of various elements lay typically 10% from the measured ones, and within 25% four times in five, though small ones can be far off."}, "notes": ["The gradients are for atoms at rest. Vzz is the tensor's principal value of largest size. A coupling is the size of eQVzz/h, for the isotope's tabulated quadrupole moment Q (Stone, IAEA, INDC(NDS)-0833, 2021). A site's number counts its element's sites in the structure's order.", "Spin–orbit coupling is left out, which can move the gradients at and beside In. In our tests it moved some heavy elements' by next to nothing, and Bi's in Bi₂Se₃ by over half."], "caution": "Some of these results are doubtful; see the notes after them.", "values": {"sites": {"Sc1": {"Vzz_1e21_V_per_m2": -0.42, "asymmetry": 0.0, "isotope": "45Sc", "quadrupole_coupling_size_MHz": 2.21, "highest_NQR_line_MHz": 0.474}, "Sc2": {"Vzz_1e21_V_per_m2": 0.47, "asymmetry": 0.0, "isotope": "45Sc", "quadrupole_coupling_size_MHz": 2.52, "highest_NQR_line_MHz": 0.539}, "Rh": {"Vzz_1e21_V_per_m2": -0.27, "asymmetry": 0.82}, "In": {"Vzz_1e21_V_per_m2": 0.33, "asymmetry": 0.0, "isotope": "115In", "quadrupole_coupling_size_MHz": 6.1, "highest_NQR_line_MHz": 1.02}, "Ga": {"Vzz_1e21_V_per_m2": -0.23, "asymmetry": 0.0, "Vzz_axis": "along c", "isotope": "69Ga", "quadrupole_coupling_size_MHz": 0.965, "highest_NQR_line_MHz": 0.483}}}, "structure": {"cell": {"a": 4.441, "c": 6.308}, "sites": [["Sc", "1a", 0, 0, 0], ["Sc", "1d", 0.5, 0.5, 0.5], ["Rh", "4i", 0, 0.5, 0.2405], ["In", "1b", 0, 0, 0.5], ["Ga", "1c", 0.5, 0.5, 0]], "relaxed_in": "r²SCAN", "starting_structure": "a calculated one from the Open Quantum Materials Database"}, "ground_state": {"method": "r²SCAN", "program": "dft", "energy_above_hull_meV_per_atom": 10, "magnetic_order": "none"}, "notes_on_the_results": {"notes": ["At Ga, a coarser mesh of k-points changes the gradient by 6%.", "By Löwdin's projections, Ga's p orbital along the axis of Vzz holds 0.82 electrons, and the two across it 0.80 each on average. These counts move charge from anions to cations, so they compare only between sites with like neighbours, and to about 0.03 electron. In our tests an imbalance of under 0.2 electron followed the gradient poorly.", "At Sc1, Sc2, Rh and In, a coarser mesh of k-points may change the gradient by up to a quarter, or by 0.04 × 10²¹ V/m² where it is small.", "Where the asymmetry is near 1, Vzz's sign and axis say little."]}, "run_times": {"this_property": ["r²SCAN single point with electric field gradients (8 atoms, 3,042 k-points): 13 s on 16 vCPUs (AMD EPYC).", "r²SCAN single point with electric field gradients (8 atoms, 1,372 k-points): 23 s on 4 vCPUs (AMD EPYC).", "r²SCAN single point (8 atoms, 720 k-points): 23 s on 4 vCPUs (AMD EPYC).", "Together these used 6.5 vCPU-minutes."]}}